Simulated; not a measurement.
{"series": "As in place of the Ge on the dangling bonds in a stack of GeO₂ on Ge(001)", "what_changes": "the site", "about": "These values are gathered from the members' own records, and the series may have further members that aren't given here. A pair of members is compared in the methods that have both. The methods disagree on it if two put it in opposite orders, each by more than any stated margin, and it's otherwise too close to tell if one is within that margin. Signs are counted likewise. A percentage is null where the mean size is within the margin. Agreement between methods doesn't show that they're right.", "quantities": [{"quantity": "the energy that passivation takes up, in eV, with atoms exchanged with their elements and the Fermi level at mid-gap in Ge", "methods_and_checks": ["Plane-wave PAW DFT, with waves that fade out about a cutoff of 510 eV and end at 561, the one k-point (¼, ¼, ¼) and 0.01 eV of Gaussian smearing. The meta-GGA r²SCAN and the screened hybrid HSE06 each relaxed all the atoms, at a fixed lattice. The learned potential PET-MAD proposed the forms. Each defect is in its lowest held charge, and a group such as OH is whole unless a note says otherwise. A layer's band edges are calculated apart, in the same functional on a k-mesh, and lined up by the potential at its inner atoms. They are the bulk material's, and lack a thin layer's confinement, though a monolayer's are those of the lone sheet. A crystal's have r²SCAN's shift from spin–orbit coupling, which nothing else has, and a glass's lie in the tails of its bands. Against 10 measured activation energies of H₂'s reaction with dangling bonds and of the H's loss, with zero-point terms, HSE06 was 0.35 eV off on average (16% of their size). That missed our marks, but beat predicting no change between like cases. The others' mean misses were: HISS 0.36 eV (17%), r²SCAN 0.39 eV (18%). At the Si and Ge of a channel, its barriers counted from H₂ in the gas were on average 0.33 eV too low (21%), and its energies to free an H atom 0.48 eV too high (18%). Some of the measured barriers count from H₂ dissolved in the oxide, which could move that first error by 0.1 eV (6%) either way. Those are all in Si, SiGe, SiC or SiO₂, and no other material's, passivant's or step's energy was checked. r²SCAN's anharmonic X–H stretches were on average 2.6% from 12 measured ones, some of them on free surfaces. That failed our check, as it did no better between like cases than predicting no change. Against 10 measured levels of dangling bonds at Si and SiC under SiO₂, HSE06 was 0.58 eV off on average (28% of the gap). That failed our check, as it did no better between like cases than predicting no change. On Si its +1/0 levels were on average 0.31 eV too low (28%), and its 0/−1 levels 0.13 eV too high (12%). On SiC those of a C adatom over a second-layer C, which may not be the measured centre, were 2.01 eV too high (62%). Against 46 measured levels of main-group defects in bulk crystals, placed in the middle of such stacks' channels, HSE06 gave a value for 43, and was 0.13 eV off on average (7% of the gap). That missed our marks, but beat predicting no change between like cases. Against 24 measured levels of transition metals placed likewise, HSE06 was 0.18 eV off on average (13% of the gap). That passed our check. Against 9 measured levels in insulators, which are less surely assigned, HSE06 gave a value for 7, and was 0.54 eV off on average (8% of the insulator's calculated gap), mostly too low. That missed our marks, but beat predicting no change between like cases. Against 36 measured valence offsets at insulators, HSE06 was 0.73 eV off on average (36% of their size), mostly too low. That missed our marks, but beat predicting no change between like cases. HSE06's isotropic hyperfine couplings were a median of 22% from 9 measured ones. That missed our marks, but beat predicting no change between like cases. For GeO₂ on Ge(001), the HSE06 barrier for holes from Ge into amorphous GeO₂, as a mean over its interfaces, is 0.64 eV (16%) under the median of 3 laboratories' measurements, which span 0.9 eV. "], "members": [{"member": "a dangling bond on Ge, backed by three Ge, at H102, 1.4 Å into the Ge from interface 2, Ge(001) under GeO₂", "note": "At mid-gap HSE06 has the charge −1 when bare, and 0 with the passivant.", "HSE06": -0.64, "HISS": -0.81, "r²SCAN": -0.61}, {"member": "a dangling bond on Ge, backed by three O, at H104, 3.6 Å into the amorphous GeO₂ from interface 2, Ge(001) under GeO₂", "note": "Bare: In r²SCAN charge 0 lies 0.48 eV lower, by its relaxation alone, once the defect has moved to a site nearby, which isn't counted here.", "HSE06": -0.55, "HISS": -0.56, "r²SCAN": -0.46}, {"member": "a dangling bond on Ge, backed by two Ge and one O, at H99, 0.8 Å into the Ge from interface 1, Ge(001) under GeO₂", "note": "At mid-gap HSE06 has the charge −1 when bare, and 0 with the passivant.", "HSE06": -0.41, "HISS": -0.53, "r²SCAN": -0.34}], "agreement": {"margin": 0.05, "all methods": {"on_each_member's_sign": {"agree": 3, "disagree": 0}, "on_each_pair's_order": {"agree": 2, "disagree": 0, "too_close_to_tell": 1}}, "HISS against HSE06": {"on_each_member's_sign": {"agree": 3, "disagree": 0}, "on_each_pair's_order": {"agree": 2, "disagree": 0, "too_close_to_tell": 1}, "mean_difference": -0.1, "mean_absolute_difference_as_percent_of_the_mean_size": 18.8, "mean_absolute_difference_in_changes_between_members_as_percent_of_their_mean_size": 69.6}, "r²SCAN against HSE06": {"on_each_member's_sign": {"agree": 3, "disagree": 0}, "on_each_pair's_order": {"agree": 3, "disagree": 0}, "mean_difference": 0.0633, "mean_absolute_difference_as_percent_of_the_mean_size": 11.9, "mean_absolute_difference_in_changes_between_members_as_percent_of_their_mean_size": 26.1}}}]}